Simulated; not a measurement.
{"formula": "RbCuZnSe2", "space_group": "Cmme", "property": "orbital make-up of the electronic states", "method": {"name": "r²SCAN+rVV10, with Löwdin's projections of the states", "program": "our DFT code", "known_error": "In our tests on 61 crystals, our DFT code and VASP agreed within 0.05 eV on a centre and 1 point on a share nine times in ten, but another choice of orbitals often changes a share by 10 to 60% of itself, and typically moves a centre by 0.1 eV, or by 0.3 for an early metal's d and 0.7 for a metal's p."}, "notes": ["Our DFT code projects the states on free atoms' orbitals, made orthogonal by Löwdin's method, and our own script averages over energy, so counts and shares are approximate.", "A shell's centre is the mean energy of the middle 80% of its filled states, over all its element's atoms, and its marks are the means around their 10% and 90% points. Its count includes its share of the bonds, so a formally empty shell has one too.", "In our tests against measurement (in arXiv:1505.05245 and arXiv:2007.11150), r²SCAN put the d states of Zn and Cd 1.6 to 3.2 eV too high.", "Energies are from the valence-band top, and states are counted down to −12 eV, or −17 for Rb 4p, Zn 3d and Se 4p. A shell may have gaps between its marks, so its centre is a mean and needn't be a level. Weight in a distant band can pull a mark far out, and the centre too.", "The shares of the highest filled and the lowest empty state are means over any states that are degenerate with them. Those within 0.3 eV can differ, since a flatter band nearby can outweigh that state.", "These states are calculated without spin–orbit coupling, which would split Rb 4p and Se 4p.", "The remaining notes are on the crystal's structure and ground state.", "r²SCAN+rVV10 puts Cu's and Ag's filled d levels too high, so such a compound's gap is typically 0.6 to 1.1 eV too narrow, and can close."], "caution": "Some of these results are doubtful; see the notes after them.", "structure": {"cell": {"a": 6.013, "b": 13.761, "c": 6.072}, "sites": [["Rb", "4g", 0, 0.25, 0.2365], ["Cu", "4c", 0, 0, 0], ["Zn", "4b", 0.25, 0, 0.5], ["Se", "8m", 0, 0.1075, 0.7188]], "relaxed_in": "r²SCAN+rVV10", "starting_structure": "a calculated one from the Alexandria database"}, "values": {"filled_shells": {"Rb 4p": {"electrons_per_atom": 6.0, "centre_eV": -11.34, "lower_mark_eV": -11.5, "upper_mark_eV": -11.3}, "Cu 3d": {"electrons_per_atom": 9.8, "centre_eV": -1.51, "lower_mark_eV": -2.9, "upper_mark_eV": -0.7}, "Zn 3d": {"electrons_per_atom": 10.0, "centre_eV": -6.82, "lower_mark_eV": -7.0, "upper_mark_eV": -6.5}, "Se 4p": {"electrons_per_atom": 5.1, "centre_eV": -2.67, "lower_mark_eV": -4.9, "upper_mark_eV": -0.7}}, "shares_within_0.3_eV_of_the_valence_band_top_percent": {"Cu 3d": 60, "Se 4p": 27, "the rest": 12}, "shares_within_0.3_eV_of_the_conduction_band_bottom_percent": {"Se 4p": 7, "Cu 3d": 3, "the rest": 89}, "shares_of_the_highest_filled_state_percent": {"Cu 3d": 52, "Se 4p": 37, "Zn 3d": 1, "the rest": 9}, "shares_of_the_lowest_empty_state_percent": {"Cu 3d": 10, "Se 4p": 7, "the rest": 82}}, "ground_state": {"method": "r²SCAN+rVV10", "program": "our DFT code", "energy_above_hull_meV_per_atom": 49, "magnetic_order": "none"}, "notes_on_the_results": {"notes": ["The highest energy at which Rb 4p holds most of the states is −11.23 eV, and the next band begins 4.05 eV above that.", "The rest of the states lies in shells that aren't named, such as most elements' outer s, or in no orbital, as between the atoms. At the conduction-band bottom it is so large that the named shells are a poor description. Most metals' empty p shells aren't projected on, so their neighbours' counts and shares take in part of that weight."]}, "run_times": {"this_property": ["Our DFT code, r²SCAN+rVV10 single point with density of states (10 atoms, 100 k-points, 900-point k-mesh for the density of states): 38 s on 16 vCPUs (Intel Xeon)."]}}